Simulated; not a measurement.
{"formula": "SrLa(BO3)2", "space_group": "C2/c", "property": "magnetic moments under pressure", "method": {"name": "r²SCAN, from cells of slightly less and more volume with the shape and atoms relaxed, at 0 K", "program": "dft", "known_error": "In our tests of r²SCAN on three strongly magnetic metals, the net moment's fall with pressure was within 12% of the measured one in two of them, but three times too small in YFe₂, and in 29 crystals whose d ln m/d ln V was 1 or more, another meta-GGA found no magnetic order in half, and typically differed by a factor of two in the rest."}, "notes": ["The remaining notes are on the crystal's structure and ground state.", "r²SCAN can give a metal moments that are too large, or that the real one lacks, and can choose the wrong order."], "caution": "Some of these results are doubtful; see the notes after them.", "structure": {"cell": {"a": 8.882, "b": 9.694, "c": 6.86, "beta": 110.92}, "sites": [["Sr", "4e", 0, 0.1587, 0.25], ["La", "4e", 0, 0.6078, 0.25], ["B", "8f", 0.2458, 0.1041, 0.7236], ["O", "8f", 0.1027, 0.3852, 0.1282], ["O", "8f", 0.1525, 0.2175, 0.648], ["O", "8f", 0.1937, 0.0212, 0.1334]], "relaxed_in": "r²SCAN", "starting_structure": "a calculated one from the Alexandria database"}, "values": {"log_moment_slope_with_log_volume": 0.4, "hydrostatic_bulk_modulus_GPa": 66.0}, "ground_state": {"method": "r²SCAN", "program": "dft", "energy_above_hull_meV_per_atom": 122, "magnetic_order": "antiferromagnetic", "kind_of_order_is_decided_in_this_method": false}, "notes_on_the_results": {"notes": ["With 2% less and more volume (steps of 0.02 in ln V), and the shape and atoms relaxed, in the same magnetic order, the pressure changes by +1.41 and −1.23 GPa, which is a bulk modulus of 66.0 GPa. Each 1% of volume changes a by −0.25%, b by 0.65% and c by 0.49%, and the angles too.", "The integral of the spin density's size, which is 0.11 μB per atom, changes by −0.74% when squeezed and by +0.85% when stretched, so d ln m/d ln V is 0.40.", "Its elastic constants didn't settle whether the structure is mechanically stable, and these results are for it with its symmetry kept.", "The remaining notes are on the crystal's structure and ground state.", "The magnetic order is undecided, since the lowest states are too close to rank with confidence.", "The crystal's carriers and moments are those of holes in its anions' p bands. A functional without exact exchange spreads such holes too far, and so can a hybrid on the same symmetric structure. A real crystal would probably trap them, on single anions or in bonds between two, and not be a magnetic metal."]}, "run_times": {"this_property": ["r²SCAN relaxation in a fixed cell, 7 runs (20 atoms, 324 k-points, spin-polarised): from 73 s (4 steps) to 2.4 min (6 steps) on 16 vCPUs (AMD EPYC), summing to 12 min."]}}